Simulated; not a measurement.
{"formula": "Pr2Zn5Sn", "space_group": "Cmcm", "property": "optical response and colour of a metal", "method": {"name": "r²SCAN", "program": "our DFT code", "known_error": "In our tests on 21 metals, its reflectance near 633 nm missed the measured one by 4 percentage points in the median, but by 19 to 28 in copper, TiN and AuAl₂, and in an earlier test by 38 in VN."}, "notes": ["The spectrum is that of independent particles, without local fields or spin–orbit coupling. The free electrons' damping isn't calculated, but taken as 0.1 eV. The transitions between bands are smeared by 0.1 eV, and their lifetimes, which would smooth peaks and dips, are left out.", "A reflectance is a flat surface's at normal incidence, and the colour is that of its mirror reflection in daylight. They and ε are means over polarisations. The film is free-standing and has that mean ε, and the sunlight is AM1.5G. The sphere is far smaller than the wavelength, and a value for a range is a mean over photon energy. The dip is the lowest clear local minimum from 390 to 750 nm, and its place is only rough.", "The 4f electrons of Pr are held in the core, so every transition from or to them is missing.", "The lowest plasmon is taken as the first energy at which ε₁ rises through zero with an ε₂ under 2, or under 5 if that zero is sharp. The strongest peak of energy loss can lie far higher. Over 8 eV ε₁ often grazes zero, so the plasmon can be many eV wide, and another zero could have counted. Its energy hasn't been tested against measurement.", "The remaining notes are on the crystal's structure and ground state.", "Pr is calculated as trivalent, with its 4f electrons held in the core, so their moment and levels are left out. Its PAW file is pslibrary's, regenerated with an added f projector that was set by agreement with VASP.", "The ground state's values with spin–orbit coupling are our DFT code's without it, plus the changes that VASP finds in r²SCAN, since our DFT code can't add it with our PAW files that hold 4f electrons in the core."], "values": {"unscreened_plasma_energy_of_free_electrons_eV": 2.93, "least_unscreened_plasma_energy_over_polarisations_eV": 1.98, "polarisation_of_plasmon_and_onset": "along a", "lowest_plasmon_eV": 13.14, "interband_onset_eV": null, "reflectance_percent": {"450 nm": 53, "550 nm": 49, "633 nm": 50, "650 nm": 52}, "permittivity_at_633_nm": {"ε1": -0.57, "ε2": 18}, "dip_in_reflectance": {"wavelength_nm": 600, "reflectance_percent": 48}, "interband_ε2": {"0.5 eV": 62, "0.75 eV": 42, "1 eV": 33, "1.25 eV": 29, "1.5 eV": 26, "2 eV": 17, "3 eV": 17, "5 eV": 7.6}, "plasmonic_quality_−ε1/ε2_at_633_nm": 0.03, "colour_CIELAB": {"L*": 76, "a*": 1, "b*": -4, "C*": 4}, "sunlight_absorbed_by_an_opaque_piece_percent": 44, "daylight_through_a_10_nm_film_percent": 25, "width_of_hyperbolic_range_eV": 0.0, "absorption_of_a_small_sphere_in_water_um2_per_um3": {"400 to 700 nm": 13, "700 to 1350 nm": 5.4}, "mean_interband_ε2_from_800_to_2500_nm": 36}, "structure": {"cell": {"a": 4.463, "b": 16.576, "c": 9.043}, "sites": [["Pr", "4a", 0, 0, 0], ["Pr", "4c", 0, 0.2059, 0.25], ["Zn", "4c", 0, 0.3952, 0.25], ["Zn", "8f", 0, 0.1851, 0.6093], ["Zn", "8f", 0, 0.3434, 0.5145], ["Sn", "4c", 0, 0.5555, 0.25]], "relaxed_in": "r²SCAN", "starting_structure": "a measured one from the Crystallography Open Database"}, "ground_state": {"method": "r²SCAN", "program": "our DFT code", "energy_above_hull_meV_per_atom": 0, "magnetic_order_without_4f_moments": "none"}, "notes_on_the_results": {"notes": ["The free electrons' plasma energy is 2.93 eV (3.7 along a, 2.0 along b and 2.8 along c). The plasmon is given for light polarised along a, where the crystal conducts best. That polarisation's ε₁ first rises through zero at 1.56 eV, but with an ε₂ of 18 that is too damped to count as a plasmon. The lowest zero that is sharp, or has little loss, is the plasmon at 13.14 eV.", "For light polarised along a, the ε₂ of the transitions between bands is already over 1 at 0.3 eV, the lowest energy that is looked at, so no onset is given. A clear window, in which it stays under 1 just above the plasmon, is looked for only where the plasmon lies under 5 eV.", "At 633 nm, by axis, ε is 2.8 + 14i along a, −8.0 + 26i along b and 3.5 + 14i along c. Depending on the polarisation, it reflects 44% along a, 64% along b and 43% along c, a contrast of 21 points.", "The absorption of a small sphere of it in water has no strong, clear peak between 0.5 and 5 eV, but rises to 67 μm² per μm³ by 5 eV. The sphere's plasmon needs ε₁ near −3.5 and a small ε₂.", "From 1.60 eV to 2.90 eV, ε₁ is negative for one polarisation and positive for another, and that is the widest of several such stretches. But to count as hyperbolic it has to be larger in size than ε₂ in both, and no such range is 0.05 eV wide. Within that stretch it comes nearest at 1.98 eV, where ε is 3.2 + 13i along a, −7.6 + 25i along b and 4.3 + 13i along c."]}, "run_times": {"this_property": ["Our DFT code, r²SCAN single point with independent-particle optics (16 atoms, 192 k-points, 116 empty bands): 31 min on 16 vCPUs (AMD EPYC)."]}}